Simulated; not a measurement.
{"formula": "CaPdGa", "space_group": "P-62m", "property": "optical response and colour of a metal", "method": {"name": "r²SCAN", "program": "dft", "known_error": "In our tests on 21 metals, its reflectance near 633 nm missed the measured one by 4 percentage points in the median, but by 19 to 28 in copper, TiN and AuAl₂, and in an earlier test by 38 in VN."}, "notes": ["The spectrum is that of independent particles, without local fields or spin–orbit coupling. The free electrons' damping isn't calculated, but taken as 0.1 eV. The transitions between bands are smeared by 0.1 eV, and their lifetimes, which would smooth peaks and dips, are left out.", "A reflectance is a flat surface's at normal incidence, and the colour is that of its mirror reflection in daylight. They and ε are means over polarisations. The film is free-standing and has that mean ε, and the sunlight is AM1.5G. The sphere is far smaller than the wavelength, and a value for a range is a mean over photon energy. The dip is the lowest clear local minimum from 390 to 750 nm, and its place is only rough.", "The lowest plasmon is taken as the first energy at which ε₁ rises through zero with an ε₂ under 2, or under 5 if that zero is sharp. The strongest peak of energy loss can lie far higher. Over 8 eV ε₁ often grazes zero, so the plasmon can be many eV wide, and another zero could have counted. Its energy hasn't been tested against measurement."], "caution": "The crystal's structure or ground state is in some doubt; see the notes after the results.", "structure": {"cell": {"a": 7.007, "c": 4.213}, "sites": [["Ca", "3f", 0.4149, 0, 0], ["Pd", "1a", 0, 0, 0], ["Pd", "2d", "1/3", "2/3", 0.5], ["Ga", "3g", 0.7611, 0, 0.5]], "relaxed_in": "r²SCAN", "starting_structure": "a calculated one from the Open Quantum Materials Database"}, "values": {"unscreened_plasma_energy_of_free_electrons_eV": 4.73, "least_unscreened_plasma_energy_over_polarisations_eV": 4.45, "polarisation_of_plasmon_and_onset": "none, as they are those of the mean ε", "lowest_plasmon_eV": 12.68, "interband_onset_eV": null, "reflectance_percent": {"450 nm": 47, "550 nm": 64, "633 nm": 66, "650 nm": 66}, "permittivity_at_633_nm": {"ε1": -10, "ε2": 12}, "dip_in_reflectance": {"wavelength_nm": 410, "reflectance_percent": 38}, "interband_ε2": {"0.5 eV": 67, "0.75 eV": 66, "1 eV": 28, "1.25 eV": 25, "1.5 eV": 17, "2 eV": 12, "3 eV": 7.6, "5 eV": 4.4}, "plasmonic_quality_−ε1/ε2_at_633_nm": 0.82, "colour_CIELAB": {"L*": 83, "a*": 0, "b*": 16, "C*": 16}, "sunlight_absorbed_by_an_opaque_piece_percent": 34, "daylight_through_a_10_nm_film_percent": 41, "width_of_hyperbolic_range_eV": 0.0, "absorption_of_a_small_sphere_in_water_um2_per_um3": {"400 to 700 nm": 27, "700 to 1350 nm": 5.3}, "mean_interband_ε2_from_800_to_2500_nm": 38}, "ground_state": {"method": "r²SCAN", "program": "dft", "energy_above_hull_meV_per_atom": 52, "magnetic_order": "none"}, "notes_on_the_results": {"notes": ["The free electrons' plasma energy is 4.73 eV (4.9 across c and 4.4 along c). The mean ε₁ first rises through zero at 2.96 eV, but with an ε₂ of 7.4 that is too damped to count as a plasmon. The lowest zero that is sharp, or has little loss, is the plasmon at 12.68 eV.", "Up to 8 eV, the mean ε₂ of the transitions between bands has a local peak of 10 at 3.2 eV. It is already over 1 at 0.3 eV, the lowest energy that is looked at, so no onset is given. A clear window, in which it stays under 1 just above the plasmon, is looked for only where the plasmon lies under 5 eV.", "At 633 nm, by axis, ε is −14 + 12i across c and −1.7 + 14i along c. Depending on the polarisation, it reflects 74% across c and 50% along c, a contrast of 24 points.", "Between 0.5 and 5 eV, a small sphere of it in water absorbs with its most prominent peak at 2.83 eV, where its cross-section for each volume is 43 μm² per μm³ and ε is −2.8 + 5.8i for the polarisation that absorbs most. By 5 eV that cross-section has risen further, to 115. The sphere's plasmon needs ε₁ near −3.5 and a small ε₂.", "From 2.51 eV to 3.30 eV, ε₁ is negative for one polarisation and positive for another, and that is the widest of several such stretches. But to count as hyperbolic it has to be larger in size than ε₂ in both, and no such range is 0.05 eV wide. Within that stretch it comes nearest at 2.68 eV, where ε is −4.7 + 6.6i across c and 1.8 + 8.3i along c.", "The remaining notes are on the crystal's structure and ground state.", "The crystal lies 52 meV per atom above another structure of this formula, one built by analogy with a form of CaPtGa, in space group Pnma."]}, "run_times": {"this_property": ["r²SCAN single point with independent-particle optics (9 atoms, 360 k-points, 147 bands, k·p interpolation between the k-points): 2.4 min on 4 vCPUs (Intel Xeon)."]}}